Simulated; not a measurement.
{"formula": "C16H14O2", "space_group": "P2_12_12", "property": "electric field gradients and quadrupole couplings", "method": {"name": "r²SCAN+rVV10", "program": "dft", "known_error": "In our tests on 74 crystals, 83 quadrupole couplings of various elements lay typically 10% from the measured ones, and within 25% four times in five, though small ones can be far off."}, "notes": ["The gradients are for atoms at rest. Vzz is the tensor's principal value of largest size. A coupling is the size of eQVzz/h, for the isotope's tabulated quadrupole moment Q (Stone, IAEA, INDC(NDS)-0833, 2021). A site's number counts its element's sites in the structure's order.", "Our tests had no ²H. Where water or a CH₃, NH₃ or NH₄ group turns, a measured coupling is an average, and can be far smaller.", "The remaining notes are on the crystal's structure and ground state.", "In a crystal of molecules, the gap in r²SCAN+rVV10 was typically 35 to 45% narrower than by G₀W₀ in our tests."], "structure": {"cell": {"a": 8.026, "b": 14.046, "c": 5.145}, "sites": [["C", "4c", 0.0074, 0.0536, 0.0556], ["C", "4c", 0.0249, 0.2591, 0.9446], ["C", "4c", 0.0301, 0.3565, 0.896], ["C", "4c", 0.1082, 0.091, 0.8299], ["C", "4c", 0.1093, 0.1955, 0.7823], ["C", "4c", 0.1186, 0.3907, 0.6831], ["C", "4c", 0.1987, 0.2309, 0.5695], ["C", "4c", 0.2025, 0.3277, 0.5199], ["H", "4c", 0.0335, 0.5949, 1.0265], ["H", "4c", 0.0442, 0.7666, 0.1113], ["H", "4c", 0.0667, 0.0774, 0.2365], ["H", "4c", 0.1156, 0.9133, 0.0533], ["H", "4c", 0.126, 0.4663, 0.6428], ["H", "4c", 0.2288, 0.8557, 0.6441], ["H", "4c", 0.234, 0.6813, 0.5533], ["O", "4c", 0.1884, 0.0371, 0.6912]], "relaxed_in": "r²SCAN+rVV10", "starting_structure": "a measured one from the Crystallography Open Database"}, "values": {"sites": {"C1": {"Vzz_1e21_V_per_m2": 0.71, "asymmetry": 0.45}, "C2": {"Vzz_1e21_V_per_m2": 3.39, "asymmetry": 0.07}, "C3": {"Vzz_1e21_V_per_m2": 2.99, "asymmetry": 0.11}, "C4": {"Vzz_1e21_V_per_m2": 5.13, "asymmetry": 0.16}, "C5": {"Vzz_1e21_V_per_m2": 2.4, "asymmetry": 0.39}, "C6": {"Vzz_1e21_V_per_m2": 3.6, "asymmetry": 0.02}, "C7": {"Vzz_1e21_V_per_m2": 3.47, "asymmetry": 0.09}, "C8": {"Vzz_1e21_V_per_m2": 3.25, "asymmetry": 0.02}, "H1": {"Vzz_1e21_V_per_m2": 2.83, "asymmetry": 0.06, "isotope": "2H", "quadrupole_coupling_size_MHz": 0.196, "highest_NQR_line_MHz": 0.15}, "H2": {"Vzz_1e21_V_per_m2": 2.85, "asymmetry": 0.06, "isotope": "2H", "quadrupole_coupling_size_MHz": 0.197, "highest_NQR_line_MHz": 0.151}, "H3": {"Vzz_1e21_V_per_m2": 2.67, "asymmetry": 0.03, "isotope": "2H", "quadrupole_coupling_size_MHz": 0.185, "highest_NQR_line_MHz": 0.14}, "H4": {"Vzz_1e21_V_per_m2": 2.75, "asymmetry": 0.06, "isotope": "2H", "quadrupole_coupling_size_MHz": 0.19, "highest_NQR_line_MHz": 0.145}, "H5": {"Vzz_1e21_V_per_m2": 2.84, "asymmetry": 0.04, "isotope": "2H", "quadrupole_coupling_size_MHz": 0.196, "highest_NQR_line_MHz": 0.149}, "H6": {"Vzz_1e21_V_per_m2": 2.9, "asymmetry": 0.04, "isotope": "2H", "quadrupole_coupling_size_MHz": 0.2, "highest_NQR_line_MHz": 0.152}, "H7": {"Vzz_1e21_V_per_m2": 2.84, "asymmetry": 0.03, "isotope": "2H", "quadrupole_coupling_size_MHz": 0.196, "highest_NQR_line_MHz": 0.149}, "O": {"Vzz_1e21_V_per_m2": -17.7, "asymmetry": 0.27, "Vzz_axis": "at 90° to its shortest bond (to C)", "isotope": "17O", "quadrupole_coupling_size_MHz": 10.9, "highest_NQR_line_MHz": 3.24}}}, "ground_state": {"method": "r²SCAN+rVV10", "program": "dft", "energy_above_hull_meV_per_atom": 174, "magnetic_order": "none"}, "notes_on_the_results": {"notes": ["By Löwdin's projections, O's p orbital along the axis of Vzz holds 1.85 electrons, and the two across it 1.44 each on average. These counts move charge from anions to cations, so they compare only between sites with like neighbours, and to about 0.03 electron. In our tests such counts followed large changes of a gradient, but not always those of about 10%.", "The remaining notes are on the crystal's structure and ground state.", "Its volume ends 8% smaller than in the measured structure from which it began. The calculation leaves out thermal and zero-point expansion."]}, "run_times": {"this_property": ["r²SCAN+rVV10 single point with electric field gradients (64 atoms, 72 k-points): 35 s on 16 vCPUs (Intel Xeon).", "r²SCAN+rVV10 single point (64 atoms, 72 k-points): 20 s on 16 vCPUs (AMD EPYC).", "Together these used 15 vCPU-minutes."]}}